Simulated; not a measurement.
{"formula": "Y3Zn4Sn2", "space_group": "C2/m", "property": "Mössbauer parameters", "of": {"nucleus": "119Sn"}, "method": {"name": "r²SCAN", "program": "dft", "known_error": "In our tests its isomer shifts missed 27 measured ones by 0.12 mm/s on average, and its splittings were typically a quarter off, and too large for tin(II)."}, "notes": ["The parameters are for atoms at rest. Velocities are for the γ ray of 23.87 keV. The splitting has the sign of eQVzz, for the excited level's tabulated quadrupole moment Q of −132 mb (Stone, IAEA, INDC(NDS)-0833, 2021).", "The isomer shift is against CaSnO₃ or SnO₂, from the density at the nucleus by a straight line that is fitted to the measured shifts of 27 sites. How well it ranks similar crystals hasn't been tested.", "Spin–orbit coupling is left out, which can move the gradients at and beside Sn. In our tests it moved some heavy elements' by next to nothing, and Bi's in Bi₂Se₃ by over half."], "values": {"sites": {"Sn": {"isomer_shift_mm_per_s": 1.71, "quadrupole_splitting_mm_per_s": 0.52, "Vzz_1e21_V_per_m2": -5.85, "asymmetry": 0.68, "Vzz_axis": "at 86° to its shortest bond (to Zn)"}}}, "structure": {"cell": {"a": 11.042, "b": 4.448, "c": 8.557, "beta": 109.63}, "sites": [["Y", "2a", 0, 0, 0], ["Y", "4i", 0.3304, 0, 0.3337], ["Zn", "4i", 0.0156, 0, 0.3628], ["Zn", "4i", 0.2476, 0, 0.9309], ["Sn", "4i", 0.3857, 0, 0.7226]], "relaxed_in": "r²SCAN", "starting_structure": "a calculated one from the Alexandria database"}, "ground_state": {"method": "r²SCAN", "program": "dft", "energy_above_hull_meV_per_atom": 19, "magnetic_order": "none"}, "notes_on_the_results": {"notes": ["By Löwdin's projections, Sn's valence shell holds 1.44 s and 3.66 p electrons, of which the p orbital along the axis of Vzz holds 1.25 electrons, and the two across it 1.21 each on average. These counts move charge from anions to cations, so they compare only between sites with like neighbours, and to about 0.03 electron. In our tests an imbalance of under 0.2 electron followed the gradient poorly. In a few test crystals an s electron was worth about +3.6 mm/s of shift, and a p electron −0.4."]}, "run_times": {"this_property": ["r²SCAN single point with electric field gradients, 2 runs (9 atoms): 19 s (972 k-points) and 42 s (2,304 k-points) on 16 vCPUs (AMD EPYC).", "r²SCAN single point (9 atoms, 480 k-points): 13 s on 16 vCPUs (Intel Xeon).", "Together these used 20 vCPU-minutes."]}}